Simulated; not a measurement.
{"formula": "Pd2In", "space_group": "Pnma", "property": "Raman spectrum", "method": {"name": "harmonic modes at Γ, from force constants by perturbation theory in r²SCAN", "program": "The DFT code, with our own scripts for the modes and their symmetries", "known_error": "In our tests on 8 metals, half of 23 measured Raman lines were met within 2.1%, but three were 13 to 15% off."}, "notes": ["The lines' areas aren't calculated.", "The k-points can move a metal's low modes far: in our tests a denser mesh raised one by half in one metal, and made a large imaginary one real in another."], "caution": "Some of these results are doubtful; see the notes after them.", "values": {"lines_allowed_by_symmetry": 18, "strongest_line_cm-1": null, "strongest_line_percent_of_area": null, "strongest_line_efficiency_1e-9_per_cm_per_sr": null, "total_efficiency_1e-9_per_cm_per_sr": null, "lines": [{"frequency_cm-1": 52, "symmetry": "Ag", "kinetic_energy_and_motion": "Pd 81%, In 19%"}, {"frequency_cm-1": 65, "symmetry": "Ag", "kinetic_energy_and_motion": "Pd 58%, In 42%"}, {"frequency_cm-1": 82, "symmetry": "B2g", "kinetic_energy_and_motion": "Pd 52%, In 48%"}, {"frequency_cm-1": 87, "symmetry": "B1g", "kinetic_energy_and_motion": "In 54%, Pd 46%"}, {"frequency_cm-1": 97, "symmetry": "B3g", "kinetic_energy_and_motion": "Pd 57%, In 43%"}, {"frequency_cm-1": 102, "symmetry": "B1g", "kinetic_energy_and_motion": "Pd 96%"}, {"frequency_cm-1": 107, "symmetry": "Ag", "kinetic_energy_and_motion": "Pd 77%, In 23%"}, {"frequency_cm-1": 111, "symmetry": "B2g", "kinetic_energy_and_motion": "Pd 83%, In 17%"}, {"frequency_cm-1": 113, "symmetry": "Ag", "kinetic_energy_and_motion": "Pd 77%, In 23%"}, {"frequency_cm-1": 119, "symmetry": "B3g", "kinetic_energy_and_motion": "Pd 99%"}, {"frequency_cm-1": 131, "symmetry": "B2g", "kinetic_energy_and_motion": "Pd 87%"}, {"frequency_cm-1": 142, "symmetry": "B2g", "kinetic_energy_and_motion": "Pd 58%, In 42%"}, {"frequency_cm-1": 166, "symmetry": "B2g", "kinetic_energy_and_motion": "In 53%, Pd 47%"}, {"frequency_cm-1": 168, "symmetry": "Ag", "kinetic_energy_and_motion": "Pd 60%, In 40%"}, {"frequency_cm-1": 176, "symmetry": "B3g", "kinetic_energy_and_motion": "In 57%, Pd 43%"}, {"frequency_cm-1": 183, "symmetry": "Ag", "kinetic_energy_and_motion": "In 52%, Pd 48%"}, {"frequency_cm-1": 185, "symmetry": "B2g", "kinetic_energy_and_motion": "Pd 73%, In 27%"}, {"frequency_cm-1": 196, "symmetry": "B1g", "kinetic_energy_and_motion": "Pd 58%, In 42%"}], "optical_modes_by_where_symmetry_allows_them": {"Raman": "6Ag + 3B1g + 6B2g + 3B3g", "infrared": "5B1u + 2B2u + 5B3u", "neither Raman nor infrared": "3Au"}}, "structure": {"cell": {"a": 5.654, "b": 4.234, "c": 8.278}, "sites": [["Pd", "4c", 0.0677, 0.25, 0.2301], ["Pd", "4c", 0.1578, 0.25, 0.572], ["In", "4c", 0.1772, 0.25, 0.9]], "relaxed_in": "r²SCAN", "starting_structure": "a calculated one from the Materials Project"}, "ground_state": {"method": "r²SCAN", "program": "dft", "energy_above_hull_meV_per_atom": 0, "magnetic_order": "none"}, "notes_on_the_results": {"notes": ["In r²SCAN the crystal has no gap, so any laser would be in resonance.", "A separate calculation of its harmonic spectrum, by frozen waves, found no imaginary mode at its own wavevectors."]}, "run_times": {"this_property": ["r²SCAN DFPT Γ-point phonons with their ground state (12 atoms, 480 k-points): 35 min on 16 vCPUs (Intel Xeon)."]}}